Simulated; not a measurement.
{"formula": "PbB5O7F3", "space_group": "Cmc2_1", "property": "piezoelectric response", "method": {"name": "r²SCAN, from the Berry phases and stresses of strained cells, the Born charges and the vibrations at Γ, at 0 K", "program": "dft", "known_error": "In our tests of r²SCAN on three crystals like wurtzite, d₃₃ was 2 to 20% from the measured one, and a soft crystal's coefficients, or those whose electrons' and atoms' parts largely cancel, can be much further off."}, "notes": ["The coefficients are the independent ones of one domain, in Voigt's notation, with x along a and y in the plane of a and b. e is for a held strain, and d for a free crystal. Both change sign in the inverted crystal.", "The values leave out spin–orbit coupling.", "The remaining notes are on the crystal's structure and ground state.", "The gap in r²SCAN is typically 20 to 30% too narrow, by our tests.", "With spin–orbit coupling a gap in r²SCAN is usually too narrow, so it needn't be nearer the real one than the gap without."], "structure": {"cell": {"a": 10.05, "b": 8.762, "c": 8.091}, "sites": [["Pb", "4a", 0, 0.232, 0], ["B", "4a", 0, 0.178, 0.3879], ["B", "8b", 0.1354, 0.3586, 0.5794], ["B", "8b", 0.2327, 0.2386, 0.3241], ["O", "4a", 0, 0.3136, 0.503], ["O", "8b", 0.1142, 0.1751, 0.2805], ["O", "8b", 0.1526, 0.2816, 0.7363], ["O", "8b", 0.2417, 0.3223, 0.4657], ["F", "4a", 0, 0.0471, 0.4931], ["F", "8b", 0.1327, 0.4819, 0.1036]], "relaxed_in": "r²SCAN", "starting_structure": "a measured one from the Crystallography Open Database"}, "values": {"largest_longitudinal_e_C_per_m2": 0.45, "largest_longitudinal_d_pC_per_N": 9.2, "largest_shear_d_pC_per_N": 8.7, "size_of_hydrostatic_d_pC_per_N": 8.4, "largest_longitudinal_g_mV_m_per_N": 121, "largest_thickness_coupling_k2_percent": 5.1, "largest_shear_thickness_coupling_k2_percent": 5.0, "largest_clamped_film_e31f_C_per_m2": 0.38, "largest_harvesting_figure_GPa": 1.9, "e_C_per_m2": {"e15": -0.09, "e24": -0.01, "e31": -0.13, "e32": 0.14, "e33": 0.45}, "d_pC_per_N": {"d15": -1.0, "d24": -0.9, "d31": -1.8, "d32": 1.0, "d33": 9.2}, "elastic_constants_GPa": {"C11": 187, "C12": 5.5, "C13": 23.0, "C22": 69.6, "C23": 9.2, "C33": 52.8, "C44": 9.5, "C55": 89.7, "C66": 8.3}}, "ground_state": {"method": "r²SCAN", "program": "dft", "energy_above_hull_meV_per_atom": 0, "magnetic_order": "none"}, "notes_on_the_results": {"notes": ["The longitudinal e is largest in size along c, at +0.45 C/m². Of that, −0.27 comes from the electrons with the atoms held, and +0.72 from the atoms' shifts, to which the vibration at 103 cm⁻¹ (40% O, 37% Pb and 14% B, by kinetic energy) gives +0.52.", "A plate's most nearly longitudinal thickness vibration has a coupling k² of up to 5.1%, with the plate's normal along c. Along it, the static permittivity with the cell held is 8.1, and the stiffness against stretching is 53 GPa. A shear thickness vibration's k² is up to 5.0%, with the normal along (x, y, z) = (0.29, 0.00, 0.96). Its motion is along (x, y, z) = (−0.48, 0.00, 0.88), with an e of 0.39 C/m² in size and a stiffness at zero field of 39.3 GPa. The static permittivity along that normal is 8.2.", "In a film that its substrate holds in the plane, the transverse coefficient e₃₁,f, which is the charge on its faces for a stretch in the plane, is up to 0.38 C/m² in size, with the film's normal along (x, y, z) = (0.71, 0.00, 0.70). With that normal, e₃₁,f is +0.38 C/m² for a stretch along (x, y, z) = (−0.70, 0.00, 0.71), against +0.08 for one across that. Of the +0.38, −0.33 comes from the electrons with the atoms held, and +0.71 from the atoms' shifts, to which the vibration at 103 cm⁻¹ (40% O, 37% Pb and 14% B, by kinetic energy) gives +0.36. The harvesting figure e₃₁,f²/ε is up to 1.9 GPa, with the normal along (x, y, z) = (0.71, 0.00, 0.70), where the film's relative permittivity is 8.7.", "In size, the largest longitudinal d is 9.2 pC/N, along c. The largest voltage coefficient g of a plate with electrodes on its faces, which is d over the free crystal's permittivity, both along its normal, is 121 mV m/N, along c. The largest shear coefficient of any cut is 8.7 pC/N in size, with the field along (x, y, z) = (0.57, 0.00, 0.82), and the shear in a plane that contains the field. The hydrostatic coefficient, which is the polarisation that an equal pressure on all sides gives, is 8.4 pC/N in size. For a field along the polar axis, in whichever sense gives the larger result, the least of the three principal strain coefficients is −1.8 pC/N."]}, "run_times": {"this_property": ["r²SCAN DFPT Γ-point phonons, permittivity and Born charges with their ground state (32 atoms, 32 k-points, further k-points of its own for the field's response): 2.5 min on 16 vCPUs (Intel Xeon).", "r²SCAN single point with Berry-phase polarisation (32 atoms, 48 k-points): 35 s on 4 vCPUs (Intel Xeon).", "r²SCAN single point with Berry-phase polarisation, 6 runs (32 atoms, 48 k-points): 5 to 21 s each on 16 vCPUs, summing to 81 s.", "Together these used 64 vCPU-minutes."]}}